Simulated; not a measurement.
{"formula": "LuFe2O4", "space_group": "P1", "property": "magnetic ground state among collinear orders", "method": {"name": "r²SCAN+U (U = 2.5 eV on Fe)", "program": "dft", "known_error": "On oxides and halides with a U in our tests, it told rightly whether a magnet has a net moment or is an antiferromagnet in 158 of 184, missed measured ordered moments by 0.3 μB on average, and gave an order to 10 of 11 that really have none. Its competing phases and elements may have used any of our builds. Put on one zero, their energies agreed within 0.13 meV per atom in nine of ten, but about one magnetic run in fifty ended in another state."}, "notes": ["The moments are spins alone, and a site's is that within a sphere whose radius is about 0.4 of its atom's shortest bond.", "A label such as Fe5 counts that element's sites, in the structure's order.", "In our tests on oxides, the gap in r²SCAN with a U missed measured ones by 0.5 eV on average, and was about as often too wide as too narrow.", "With a U, an order of the d orbitals can distort a crystal far more than it really does."], "caution": "Some of these results are doubtful; see the notes after them.", "structure": {"cell": {"a": 5.938, "b": 5.94, "c": 17.034, "alpha": 92.83, "beta": 93.22, "gamma": 119.89}, "sites": [["Lu", "1a", 0, 0, 0], ["Lu", "1a", 0.1549, 0.8326, 0.4931], ["Lu", "1a", 0.3328, 0.6683, 0.9919], ["Lu", "1a", 0.4947, 0.4996, 0.5019], ["Lu", "1a", 0.662, 0.3351, 0.9952], ["Lu", "1a", 0.8269, 0.1671, 0.4913], ["Fe", "1a", 0.0536, 0.7228, 0.1743], ["Fe", "1a", 0.1136, 0.1131, 0.316], ["Fe", "1a", 0.2157, 0.558, 0.6732], ["Fe", "1a", 0.2724, 0.9417, 0.8173], ["Fe", "1a", 0.3874, 0.398, 0.172], ["Fe", "1a", 0.4375, 0.775, 0.317], ["Fe", "1a", 0.5481, 0.2208, 0.6733], ["Fe", "1a", 0.6109, 0.6142, 0.8157], ["Fe", "1a", 0.7217, 0.0589, 0.1734], ["Fe", "1a", 0.7643, 0.4401, 0.3166], ["Fe", "1a", 0.8843, 0.897, 0.6718], ["Fe", "1a", 0.9328, 0.271, 0.8169], ["O", "1a", 0.0206, 0.6807, 0.0584], ["O", "1a", 0.0366, 0.0371, 0.181], ["O", "1a", 0.1104, 0.7646, 0.2993], ["O", "1a", 0.1502, 0.1569, 0.4364], ["O", "1a", 0.1712, 0.519, 0.5579], ["O", "1a", 0.2419, 0.893, 0.6854], ["O", "1a", 0.2486, 0.5816, 0.7994], ["O", "1a", 0.3104, 0.9859, 0.9368], ["O", "1a", 0.3518, 0.3581, 0.0568], ["O", "1a", 0.3918, 0.7505, 0.1865], ["O", "1a", 0.4308, 0.4494, 0.2974], ["O", "1a", 0.4712, 0.8076, 0.4323], ["O", "1a", 0.5133, 0.1761, 0.558], ["O", "1a", 0.5295, 0.5339, 0.6791], ["O", "1a", 0.607, 0.2668, 0.8008], ["O", "1a", 0.6539, 0.6557, 0.9366], ["O", "1a", 0.6794, 0.0191, 0.0583], ["O", "1a", 0.7462, 0.3932, 0.1848], ["O", "1a", 0.7551, 0.0851, 0.3001], ["O", "1a", 0.7997, 0.4825, 0.4364], ["O", "1a", 0.849, 0.8588, 0.5567], ["O", "1a", 0.885, 0.2498, 0.6863], ["O", "1a", 0.9263, 0.9459, 0.7959], ["O", "1a", 0.9749, 0.3088, 0.9322]], "relaxed_in": "r²SCAN+U (U = 2.5 eV on Fe)", "starting_structure": "a calculated one from the Materials Project"}, "values": {"magnetic_order": "ferrimagnetic", "kind_of_order_is_decided_in_this_method": true, "net_moment_μB_per_formula_unit": 0.33, "magnetisation_T": 0.045, "site_moments_μB": {"Fe5": 3.35, "Fe2": -3.34, "Fe8": -3.33, "Fe11": 3.35, "Fe1": -3.81, "Fe6": 3.82, "Fe10": -3.35, "Fe9": 3.82, "Fe3": 3.82, "Fe4": -3.34, "Fe12": 3.82, "Fe7": -3.81, "O9": 0.06, "O4": -0.03, "O11": 0.07, "O23": 0.08, "O16": -0.03, "O21": 0.06, "O1": -0.11, "O12": 0.12, "O20": -0.03, "O17": 0.11, "O5": 0.11, "O8": -0.03, "O24": 0.12, "O13": -0.11, "O7": 0.13, "O22": 0.08, "O10": 0.08, "O19": 0.13}, "list_of_orders": [{"order": "spins opposed in half of the Fe–Fe pairs at 3.08 Å, half at 3.10 Å, all at 3.12 Å, none at 6.26 Å, 1/3 at 6.30 Å and all at 6.33 Å", "energy_meV_per_magnetic_atom": -45}, {"order": "the ground state's order (spins opposed in half of the Fe–Fe pairs at 3.08 Å, half at 3.10 Å, all at 3.12 Å, all at 6.26 Å, 1/3 at 6.30 Å and all at 6.33 Å)", "energy_meV_per_magnetic_atom": -45}, {"order": "spins opposed in half of the Fe–Fe pairs at 3.08 Å, half at 3.10 Å, all at 3.12 Å, none at 6.26 Å, 2/3 at 6.30 Å and none at 6.33 Å", "energy_meV_per_magnetic_atom": -45}, {"order": "spins opposed in half of the Fe–Fe pairs at 3.08 Å, half at 3.10 Å, all at 3.12 Å, all at 6.26 Å, 2/3 at 6.30 Å and none at 6.33 Å", "energy_meV_per_magnetic_atom": -45}, {"order": "spins opposed in all of the Fe–Fe pairs at 3.08 Å, none at 3.10 Å, all at 3.12 Å, all at 6.26 Å, 1/3 at 6.30 Å and all at 6.33 Å", "energy_meV_per_magnetic_atom": -27}, {"order": "parallel spins", "energy_meV_per_magnetic_atom": 0}]}, "measured": ["Measured on LuFe2O4 (R-3m): net moment 0.414 μB/atom (a saturated moment, from the magnetisation).", "Measured on LuFe2O4 (charge-ordered layered rhombohedral-derived, R-3m): saturation moment per atom 0.4143 μB (magnetisation)."], "ground_state": {"method": "r²SCAN+U", "program": "dft", "energy_above_hull_meV_per_atom": 20}, "notes_on_the_results": {"notes": ["By their coarse meshes of k-points, the list's energies can be several meV off.", "The crystal's relaxation began in space group C2/m with 42 atoms in the primitive cell, and didn't keep that symmetry.", "The lowest calculated mixture of competing phases rests on the fitted energy of Fe, with which that metal's compounds are usually off by 0.1 eV for each of its atoms, and seldom by over 0.3. Alloys and other metal-rich compounds of Fe are left out in r²SCAN+U, and one of them might lower the mixture.", "Spins are opposed in all of the Fe11–Fe8 pairs at 3.10 Å and in none of the Fe1–Fe10 pairs at 3.11 Å.", "This is the lowest state found from 71 collinear starts. The list's distances and energies, per Fe, are from rougher runs with fewer k-points, on the structure to which parallel spins first relaxed. With the full k-points, this state lies 106 meV per Fe below parallel spins. The order that is lowest in the list ends 20 meV per Fe above this one. The list leaves out further states, from −44 up. In the list, the states at −27 and 0 are metals.", "This order ends lower than in the list, after a relaxation that strains the crystal by up to 1.6% and shifts atoms by up to 0.16 Å.", "Parallel spins gain 7.0 meV per Fe by a distortion that changes the crystal's symmetry, to which an opposed order led, and the comparison allows for that.", "The electrons with a U may settle in several states, and this is the lowest that a search found in this cell. The orbitals with a U have less symmetry than the starting structure, and the atoms were free to follow."]}}